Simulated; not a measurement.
{"material": "PdCu₃ on CdSe(000-1)", "family": "metallic compounds on III–V and II–VI semiconductors", "design": {"semiconductor": "CdSe", "face": "(000-1)", "contact": "PdCu3"}, "name": "PdCu₃ on CdSe(000-1)", "semiconductor": "CdSe", "semiconductor_face": "(000-1)", "contact": "PdCu3", "contact_structure": "relaxed from COD 5910109", "contact_space_group": "Pm-3m", "spin": "none, so any magnetic order is left out", "terminating_element": null, "segregated_element": null, "method": "Periodic cells of alternating semiconductor and contact, each with two interfaces and its own orientation of the contact, which takes the strain. The learned potential PET-MAD chose each cell's endings and arrangement. Our DFT code then relaxed all but the semiconductor's middle in r²SCAN (PAW, 480 eV). A barrier joins r²SCAN's Fermi level to the bulk's HSE06 band edges through the electrostatic potential in that middle, with spin–orbit coupling in the valence edge. It is the named face's, and the interface energy is the mean of that face's and the opposite one's. The interface energy is against the bulk semiconductor and the strained contact, whose strain energy is the learned potential's, at the chemical potentials given, which are in the middle of any range that is left free, and against the pure element for any added atoms. That with no reservoir has each cell at the potentials that favour it least, of those that the two crystals allow. A relaxation has settled once its forces are under 0.12 eV/Å and the next step promises under 0.03 eV, or once they are under 0.35 eV/Å and two steps have gained under 0.03 eV.", "check_against_measurements": {"summary": "This method failed its comparison with measurements on such contacts. Against 47 published barriers of cleanly laid contacts on III–V crystals, nearly all pure metals and two on an antimony-covered face, it was 0.30 eV off (root mean square), and 0.19 eV too low on average. The difference between two contacts on one crystal was 0.22 eV off, which is worse than the 0.17 eV of predicting none, though the difference between two semiconductors under one metal did beat that. These compounds, the ordered alloys and interface energies are unchecked. So these values are this method's, and aren't known to be a real contact's.", "properties": {}}, "notes": ["on this polar face the barrier is rough, as the potential's slope in the semiconductor's middle is followed in a straight line to the face", "every interface is clean and at 0 K; the search lets the outer 3 to 4 Å of each crystal mix, which for a reactive metal can take up most or all of the contact, as that may be only 11 Å thick", "the search is short and can miss the lowest arrangement, and the barriers have no image lowering or band bending", "the k-mesh is shifted to leave out the zone's centre, so states at a band's very edge aren't sampled; a negative barrier means that the Fermi level lies in the band, and its size is rough", "VASP supplied the band edges' small steps from the k-mesh to the true extrema, and the spin–orbit shift", "the search could add or remove outer atoms, so the element that meets the contact needn't be the one that usually ends this face", "the comparison with measurements above has no II–VI crystal; in a separate one, electron barriers on ZnS, ZnTe and CdTe were nearly 0.4 eV too low"], "caution": "Some of these results are doubtful; see the notes after them.", "electron_barrier_eV": -0.14, "hole_barrier_eV": 1.55, "hse06_band_gap_eV": 1.41, "interface_energy_J_per_m2": 0.76, "interface_energy_with_no_reservoir_J_per_m2": 1.15, "values_are": "means over the cells", "cells_without_a_result": 0, "barrier_standard_error_eV": 0.11, "barrier_standard_error_is": "from these cells' scatter", "chemical_potentials_against_the_elements_eV": {"Cd": -0.76, "Se": -0.76, "Pd": -0.2, "Cu": -0.07}, "cells": [{"contact_face": "(100)", "contact_strains_percent": [2.5, -1.4], "area_angstrom2": 81.8, "formula": "Cd35Cu72Pd24Se41", "electron_barrier_eV": -0.14, "hole_barrier_eV": 1.56, "interface_energy_J_per_m2": 0.77, "rough_electron_barrier_at_the_opposite_face_eV": 0.13, "k_mesh": [4, 4, 1], "largest_force_eV_per_angstrom": 0.038, "relaxation_settled": true, "thickest_mixed_layer_angstrom": 0.0, "contact_atoms": 96, "contact_atoms_over_3.6_angstrom_from_the_semiconductors": 66, "structure_from_the_learned_potential": {"lattice_angstrom": [[6.519, 3.764, 0.0], [-8.692, 7.528, 0.0], [-4.96, 0.2, 41.089]], "species": ["Cu", "Cu", "Cu", "Cu", "Cu", "Cu", "Pd", "Pd", "Pd", "Pd", "Pd", "Pd", "Cu", "Cu", "Cu", "Cu", "Cu", "Cu", "Cu", "Cu", "Cu", "Cu", "Cu", "Cu", "Se", "Se", "Se", "Se", "Se", "Se", "Cd", "Cd", "Cd", "Cd", "Cd", "Se", "Se", "Se", "Se", "Se", "Cd", "Cd", "Cd", "Cd", "Cd", "Se", "Se", "Se", "Se", "Se", "Cd", "Cd", "Cd", "Cd", "Cd", "Se", "Se", "Se", "Se", "Se", "Cd", "Cd", "Cd", "Cd", "Cd", "Se", "Se", "Se", "Se", "Se", "Cd", "Cd", "Cd", "Cd", "Cd", "Se", "Se", "Se", "Se", "Se", "Cd", "Cd", "Cd", "Cd", "Cd", "Se", "Se", "Se", "Se", "Se", "Cd", "Cd", "Cd", "Cd", "Cd", "Se", "Se", "Se", "Se", "Se", "Pd", "Pd", "Pd", "Pd", "Pd", "Pd", "Cu", "Cu", "Cu", "Cu", "Cu", "Cu", "Cu", "Cu", "Cu", "Cu", "Cu", "Cu", "Cu", "Cu", "Cu", "Cu", "Cu", "Cu", "Cu", "Cu", "Cu", "Cu", "Cu", "Cu", "Pd", "Pd", "Pd", "Pd", "Pd", "Pd", "Cu", "Cu", "Cu", "Cu", "Cu", "Cu", "Cu", "Cu", "Cu", "Cu", "Cu", "Cu", "Cu", "Cu", "Cu", "Cu", "Cu", "Cu", "Pd", "Pd", "Pd", "Pd", "Pd", "Pd", "Cu", "Cu", "Cu", "Cu", "Cu", "Cu", "Cu", "Cu", "Cu", "Cu", "Cu", "Cu"], "cartesian_positions_angstrom": [[4.004, 5.039, -15.266], [-4.325, 4.408, -15.26], [0.74, 3.154, -15.255], [-2.877, 9.424, -15.252], [-1.069, 6.288, -15.252], [-6.138, 7.54, -15.25], [1.464, 5.665, -15.227], [3.279, 2.524, -15.22], [-0.34, 8.795, -15.217], [0.022, 0.645, -15.214], [-1.789, 3.786, -15.211], [-3.6, 6.914, -15.215], [2.372, 4.103, -13.422], [0.572, 7.213, -13.405], [-4.519, 8.494, -13.399], [-0.889, 2.206, -13.389], [-2.708, 5.355, -13.385], [-1.247, 10.348, -13.392], [3.086, 6.593, -13.376], [4.896, 3.469, -13.375], [-5.232, 5.965, -13.368], [1.656, 1.589, -13.361], [-1.972, 7.857, -13.362], [-0.146, 4.728, -13.35], [-1.806, 3.783, -11.867], [0.028, 0.61, -11.861], [-3.636, 6.958, -11.842], [-0.314, 8.743, -11.833], [1.496, 5.646, -11.808], [3.258, 2.577, -11.826], [2.208, 3.811, -9.481], [0.012, 7.55, -9.344], [-4.329, 7.538, -9.242], [-2.14, 11.335, -9.194], [-2.128, 3.786, -9.174], [2.213, 1.313, -8.436], [-4.336, 5.012, -8.43], [-2.159, 8.815, -8.428], [4.335, 5.026, -8.434], [0.061, 5.051, -8.442], [2.173, 1.255, -5.757], [-4.346, 5.018, -5.757], [-2.173, 8.782, -5.757], [4.346, 5.018, -5.757], [0.0, 5.018, -5.757], [-4.346, 7.528, -4.877], [-2.173, 3.764, -4.877], [0.0, 7.528, -4.877], [0.0, 0.0, -4.877], [2.173, 3.764, -4.877], [-4.346, 7.528, -2.212], [-2.173, 3.764, -2.212], [0.0, 7.528, -2.212], [0.0, 0.0, -2.212], [2.173, 3.764, -2.212], [2.173, 1.255, -1.332], [-4.346, 5.018, -1.332], [-2.173, 8.782, -1.332], [4.346, 5.018, -1.332], [0.0, 5.018, -1.332], [2.173, 1.255, 1.332], [-4.346, 5.018, 1.332], [-2.173, 8.782, 1.332], [4.346, 5.018, 1.332], [0.0, 5.018, 1.332], [-4.346, 7.528, 2.212], [-2.173, 3.764, 2.212], [0.0, 7.528, 2.212], [0.0, 0.0, 2.212], [2.173, 3.764, 2.212], [-4.346, 7.528, 4.877], [-2.173, 3.764, 4.877], [0.0, 7.528, 4.877], [0.0, 0.0, 4.877], [2.173, 3.764, 4.877], [2.173, 1.255, 5.757], [-4.346, 5.018, 5.757], [-2.173, 8.782, 5.757], [4.346, 5.018, 5.757], [0.0, 5.018, 5.757], [2.284, 1.193, 8.412], [-4.328, 5.116, 8.415], [-2.282, 8.704, 8.409], [4.358, 5.019, 8.385], [0.016, 5.004, 8.384], [-2.147, 11.261, 9.177], [-0.0, 7.54, 9.18], [2.188, 3.746, 9.237], [-2.166, 3.762, 9.248], [-4.348, 7.508, 9.585], [-2.176, 11.233, 11.764], [-0.033, 7.488, 11.766], [2.143, 3.832, 11.846], [-2.098, 3.644, 11.858], [-4.377, 7.464, 12.427], [-4.317, 4.74, 12.816], [1.989, 1.37, 12.816], [4.385, 4.895, 12.792], [-0.05, 5.052, 12.796], [-2.058, 8.816, 12.869], [1.56, 4.616, 14.825], [-1.69, 2.714, 14.829], [-2.025, 10.833, 14.862], [-0.26, 7.786, 14.864], [-5.28, 8.934, 14.902], [-3.536, 5.916, 14.909], [0.858, 2.074, 14.936], [2.284, 7.14, 14.933], [4.096, 3.934, 14.992], [-1.009, 5.246, 15.001], [-2.788, 8.357, 15.097], [-6.032, 6.487, 15.12], [-0.764, 1.149, 16.685], [-0.052, 3.638, 16.687], [3.181, 5.564, 16.685], [2.478, 3.06, 16.696], [0.672, 6.193, 16.69], [-2.575, 4.282, 16.704], [-3.697, 9.956, 16.752], [-6.961, 8.076, 16.76], [-1.86, 6.78, 16.757], [-1.142, 9.311, 16.776], [-5.12, 4.89, 16.765], [-4.374, 7.449, 16.805], [0.844, 2.112, 18.559], [-0.949, 5.215, 18.551], [-2.768, 8.374, 18.592], [4.1, 3.998, 18.548], [2.31, 7.103, 18.563], [-6.03, 6.491, 18.573], [1.57, 4.611, 18.526], [-0.227, 7.724, 18.566], [-2.06, 10.897, 18.563], [-1.681, 2.714, 18.527], [-3.482, 5.836, 18.566], [-5.324, 9.024, 18.563], [2.469, 3.057, 20.386], [0.678, 6.159, 20.385], [-1.14, 9.314, 20.376], [-0.788, 1.168, 20.386], [-2.578, 4.273, 20.384], [-4.404, 7.431, 20.373], [-0.054, 3.666, 20.38], [-1.858, 6.789, 20.384], [-3.687, 9.956, 20.383], [3.206, 5.547, 20.38], [-5.119, 4.914, 20.385], [-6.941, 8.069, 20.384], [0.852, 2.099, 22.21], [-0.957, 5.232, 22.211], [-2.77, 8.372, 22.195], [4.111, 3.982, 22.211], [2.303, 7.115, 22.207], [-6.028, 6.49, 22.197], [1.577, 4.608, 22.222], [-0.233, 7.741, 22.205], [-2.045, 10.881, 22.206], [-1.68, 2.723, 22.22], [-3.49, 5.86, 22.203], [-5.305, 9.002, 22.205], [2.484, 3.036, 24.04], [0.67, 6.181, 24.04], [-1.138, 9.312, 24.032], [-0.775, 1.152, 24.038], [-2.591, 4.295, 24.033], [-4.401, 7.431, 24.026], [-0.05, 3.665, 24.039], [-1.864, 6.809, 24.031], [-3.674, 9.939, 24.033], [3.207, 5.548, 24.039], [-5.126, 4.924, 24.03], [-6.933, 8.056, 24.033]]}, "structure_relaxed_in_r2scan": {"lattice_angstrom": [[6.519, 3.764, 0.0], [-8.692, 7.528, 0.0], [-4.957, 0.211, 41.072]], "species": ["Cu", "Cu", "Cu", "Cu", "Cu", "Cu", "Pd", "Pd", "Pd", "Pd", "Pd", "Pd", "Cu", "Cu", "Cu", "Cu", "Cu", "Cu", "Cu", "Cu", "Cu", "Cu", "Cu", "Cu", "Se", "Se", "Se", "Se", "Se", "Se", "Cd", "Cd", "Cd", "Cd", "Cd", "Se", "Se", "Se", "Se", "Se", "Cd", "Cd", "Cd", "Cd", "Cd", "Se", "Se", "Se", "Se", "Se", "Cd", "Cd", "Cd", "Cd", "Cd", "Se", "Se", "Se", "Se", "Se", "Cd", "Cd", "Cd", "Cd", "Cd", "Se", "Se", "Se", "Se", "Se", "Cd", "Cd", "Cd", "Cd", "Cd", "Se", "Se", "Se", "Se", "Se", "Cd", "Cd", "Cd", "Cd", "Cd", "Se", "Se", "Se", "Se", "Se", "Cd", "Cd", "Cd", "Cd", "Cd", "Se", "Se", "Se", "Se", "Se", "Pd", "Pd", "Pd", "Pd", "Pd", "Pd", "Cu", "Cu", "Cu", "Cu", "Cu", "Cu", "Cu", "Cu", "Cu", "Cu", "Cu", "Cu", "Cu", "Cu", "Cu", "Cu", "Cu", "Cu", "Cu", "Cu", "Cu", "Cu", "Cu", "Cu", "Pd", "Pd", "Pd", "Pd", "Pd", "Pd", "Cu", "Cu", "Cu", "Cu", "Cu", "Cu", "Cu", "Cu", "Cu", "Cu", "Cu", "Cu", "Cu", "Cu", "Cu", "Cu", "Cu", "Cu", "Pd", "Pd", "Pd", "Pd", "Pd", "Pd", "Cu", "Cu", "Cu", "Cu", "Cu", "Cu", "Cu", "Cu", "Cu", "Cu", "Cu", "Cu"], "cartesian_positions_angstrom": [[4.011, 5.036, -15.245], [-4.32, 4.406, -15.24], [0.743, 3.15, -15.232], [-2.872, 9.422, -15.235], [-1.067, 6.287, -15.232], [-6.134, 7.537, -15.231], [1.471, 5.661, -15.222], [3.284, 2.522, -15.218], [-0.335, 8.791, -15.215], [0.027, 0.642, -15.211], [-1.787, 3.784, -15.208], [-3.598, 6.915, -15.213], [2.382, 4.102, -13.404], [0.576, 7.215, -13.393], [-4.513, 8.493, -13.389], [-0.886, 2.205, -13.378], [-2.707, 5.356, -13.374], [-1.241, 10.346, -13.385], [3.094, 6.591, -13.361], [4.904, 3.468, -13.362], [-5.224, 5.967, -13.355], [1.669, 1.59, -13.354], [-1.968, 7.863, -13.349], [-0.136, 4.728, -13.346], [-1.795, 3.791, -11.86], [0.042, 0.612, -11.853], [-3.629, 6.961, -11.824], [-0.307, 8.745, -11.817], [1.499, 5.648, -11.789], [3.272, 2.568, -11.807], [2.196, 3.818, -9.513], [0.018, 7.522, -9.372], [-4.352, 7.551, -9.264], [-2.152, 11.312, -9.209], [-2.152, 3.781, -9.19], [2.196, 1.315, -8.418], [-4.349, 5.018, -8.412], [-2.157, 8.796, -8.412], [4.33, 5.02, -8.417], [0.049, 5.039, -8.42], [2.173, 1.255, -5.757], [-4.346, 5.018, -5.757], [-2.173, 8.782, -5.757], [4.346, 5.018, -5.757], [0.0, 5.018, -5.757], [-4.346, 7.528, -4.877], [-2.173, 3.764, -4.877], [0.0, 7.528, -4.877], [0.0, 0.0, -4.877], [2.173, 3.764, -4.877], [-4.346, 7.528, -2.212], [-2.173, 3.764, -2.212], [0.0, 7.528, -2.212], [0.0, 0.0, -2.212], [2.173, 3.764, -2.212], [2.173, 1.255, -1.332], [-4.346, 5.018, -1.332], [-2.173, 8.782, -1.332], [4.346, 5.018, -1.332], [0.0, 5.018, -1.332], [2.173, 1.255, 1.332], [-4.346, 5.018, 1.332], [-2.173, 8.782, 1.332], [4.346, 5.018, 1.332], [0.0, 5.018, 1.332], [-4.346, 7.528, 2.212], [-2.173, 3.764, 2.212], [0.0, 7.528, 2.212], [0.0, 0.0, 2.212], [2.173, 3.764, 2.212], [-4.346, 7.528, 4.877], [-2.173, 3.764, 4.877], [0.0, 7.528, 4.877], [0.0, 0.0, 4.877], [2.173, 3.764, 4.877], [2.173, 1.255, 5.757], [-4.346, 5.018, 5.757], [-2.173, 8.782, 5.757], [4.346, 5.018, 5.757], [0.0, 5.018, 5.757], [2.28, 1.186, 8.429], [-4.337, 5.12, 8.43], [-2.296, 8.695, 8.421], [4.346, 5.022, 8.397], [0.014, 4.993, 8.397], [-2.158, 11.256, 9.155], [-0.01, 7.534, 9.16], [2.183, 3.737, 9.239], [-2.176, 3.761, 9.245], [-4.357, 7.504, 9.596], [-2.183, 11.211, 11.757], [-0.047, 7.494, 11.761], [2.122, 3.838, 11.874], [-2.1, 3.623, 11.882], [-4.395, 7.458, 12.518], [-4.329, 4.721, 12.796], [1.96, 1.363, 12.8], [4.386, 4.872, 12.783], [-0.068, 5.062, 12.792], [-2.058, 8.812, 12.87], [1.57, 4.603, 14.82], [-1.699, 2.725, 14.82], [-2.015, 10.84, 14.848], [-0.252, 7.79, 14.848], [-5.29, 8.932, 14.896], [-3.548, 5.91, 14.899], [0.854, 2.07, 14.959], [2.277, 7.138, 14.956], [4.097, 3.947, 15.012], [-0.999, 5.238, 15.022], [-2.788, 8.359, 15.116], [-6.033, 6.488, 15.143], [-0.763, 1.153, 16.69], [-0.051, 3.641, 16.7], [3.184, 5.564, 16.699], [2.478, 3.061, 16.708], [0.673, 6.19, 16.692], [-2.573, 4.283, 16.711], [-3.694, 9.958, 16.753], [-6.96, 8.081, 16.766], [-1.858, 6.781, 16.755], [-1.142, 9.308, 16.771], [-5.119, 4.889, 16.768], [-4.376, 7.449, 16.805], [0.846, 2.11, 18.562], [-0.952, 5.216, 18.552], [-2.769, 8.372, 18.586], [4.101, 3.996, 18.551], [2.311, 7.107, 18.564], [-6.027, 6.491, 18.573], [1.568, 4.615, 18.53], [-0.23, 7.724, 18.558], [-2.059, 10.893, 18.556], [-1.682, 2.714, 18.53], [-3.484, 5.841, 18.566], [-5.321, 9.023, 18.566], [2.474, 3.06, 20.388], [0.676, 6.166, 20.387], [-1.138, 9.316, 20.376], [-0.779, 1.168, 20.383], [-2.574, 4.281, 20.385], [-4.397, 7.434, 20.378], [-0.047, 3.668, 20.378], [-1.853, 6.793, 20.381], [-3.679, 9.955, 20.381], [3.208, 5.551, 20.378], [-5.117, 4.916, 20.38], [-6.934, 8.066, 20.38], [0.857, 2.103, 22.21], [-0.953, 5.236, 22.213], [-2.766, 8.376, 22.202], [4.115, 3.987, 22.216], [2.308, 7.12, 22.213], [-6.022, 6.493, 22.203], [1.582, 4.615, 22.227], [-0.228, 7.749, 22.212], [-2.039, 10.886, 22.21], [-1.675, 2.728, 22.221], [-3.486, 5.865, 22.21], [-5.3, 9.008, 22.212], [2.489, 3.042, 24.044], [0.676, 6.187, 24.046], [-1.132, 9.32, 24.037], [-0.767, 1.16, 24.04], [-2.582, 4.3, 24.038], [-4.393, 7.436, 24.03], [-0.042, 3.67, 24.037], [-1.855, 6.811, 24.03], [-3.665, 9.945, 24.032], [3.215, 5.556, 24.038], [-5.119, 4.931, 24.032], [-6.927, 8.062, 24.032]]}}, {"contact_face": "(100)", "contact_strains_percent": [6.3, -2.2], "area_angstrom2": 98.1, "formula": "Cd42Cu84Pd28Se49", "electron_barrier_eV": -0.32, "hole_barrier_eV": 1.74, "interface_energy_J_per_m2": 0.73, "rough_electron_barrier_at_the_opposite_face_eV": 0.13, "k_mesh": [4, 2, 1], "largest_force_eV_per_angstrom": 0.035, "relaxation_settled": true, "thickest_mixed_layer_angstrom": 0.0, "contact_atoms": 112, "contact_atoms_over_3.6_angstrom_from_the_semiconductors": 77, "structure_from_the_learned_potential": {"lattice_angstrom": [[-4.346, 7.528, 0.0], [-8.692, -7.528, 0.0], [-2.161, -2.833, 40.775]], "species": ["Cu", "Cu", "Cu", "Cu", "Cu", "Cu", "Cu", "Pd", "Pd", "Pd", "Pd", "Pd", "Pd", "Pd", "Cu", "Cu", "Cu", "Cu", "Cu", "Cu", "Cu", "Cu", "Cu", "Cu", "Cu", "Cu", "Cu", "Cu", "Se", "Se", "Se", "Se", "Se", "Se", "Se", "Cd", "Cd", "Cd", "Cd", "Cd", "Cd", "Se", "Se", "Se", "Se", "Se", "Se", "Cd", "Cd", "Cd", "Cd", "Cd", "Cd", "Se", "Se", "Se", "Se", "Se", "Se", "Cd", "Cd", "Cd", "Cd", "Cd", "Cd", "Se", "Se", "Se", "Se", "Se", "Se", "Cd", "Cd", "Cd", "Cd", "Cd", "Cd", "Se", "Se", "Se", "Se", "Se", "Se", "Cd", "Cd", "Cd", "Cd", "Cd", "Cd", "Se", "Se", "Se", "Se", "Se", "Se", "Cd", "Cd", "Cd", "Cd", "Cd", "Cd", "Se", "Se", "Se", "Se", "Se", "Se", "Cd", "Cd", "Cd", "Cd", "Cd", "Cd", "Se", "Se", "Se", "Se", "Se", "Se", "Pd", "Pd", "Pd", "Pd", "Pd", "Pd", "Pd", "Cu", "Cu", "Cu", "Cu", "Cu", "Cu", "Cu", "Cu", "Cu", "Cu", "Cu", "Cu", "Cu", "Cu", "Cu", "Cu", "Cu", "Cu", "Cu", "Cu", "Cu", "Pd", "Cu", "Pd", "Cu", "Pd", "Cu", "Pd", "Cu", "Pd", "Cu", "Pd", "Cu", "Pd", "Cu", "Cu", "Cu", "Cu", "Cu", "Cu", "Cu", "Cu", "Cu", "Cu", "Cu", "Cu", "Cu", "Cu", "Cu", "Pd", "Cu", "Pd", "Cu", "Pd", "Cu", "Pd", "Cu", "Pd", "Cu", "Pd", "Cu", "Pd", "Cu", "Cu", "Cu", "Cu", "Cu", "Cu", "Cu", "Cu", "Cu", "Cu", "Cu", "Cu", "Cu", "Cu", "Cu"], "cartesian_positions_angstrom": [[-10.6, 1.129, -15.195], [-3.768, 5.43, -15.193], [-5.625, 2.201, -15.185], [-7.487, -1.023, -15.185], [-4.389, -3.176, -15.179], [-9.352, -4.247, -15.175], [-2.525, 0.052, -15.168], [-9.972, -1.562, -15.157], [-8.109, 1.665, -15.155], [-6.251, 4.888, -15.147], [-3.143, 2.744, -15.145], [-8.738, -6.936, -15.142], [-5.007, -0.48, -15.139], [-6.874, -3.705, -15.138], [-9.046, 0.047, -13.384], [-10.907, -3.143, -13.366], [-7.178, 3.245, -13.358], [-5.315, 6.47, -13.348], [-9.66, 2.715, -13.344], [-11.518, -0.499, -13.346], [-5.937, -2.086, -13.342], [-7.797, -5.338, -13.346], [-4.072, 1.156, -13.344], [-4.693, 3.818, -13.334], [-3.456, -1.578, -13.332], [-1.598, 1.686, -13.325], [-6.565, 0.611, -13.322], [-8.433, -2.603, -13.315], [-6.857, -3.712, -11.867], [-8.745, -6.975, -11.863], [-4.972, -0.446, -11.845], [-6.281, 4.825, -11.828], [-3.101, 2.814, -11.813], [-8.155, 1.618, -11.806], [-9.971, -1.517, -11.797], [-8.734, 0.02, -9.5], [-2.194, 3.765, -9.354], [-6.512, 3.79, -9.277], [-4.411, -0.009, -9.203], [-4.374, 7.562, -9.197], [-6.581, -3.76, -9.169], [-10.855, 1.246, -8.436], [-4.372, -2.536, -8.424], [-8.75, -2.463, -8.443], [-6.58, 1.278, -8.44], [-4.331, 5.045, -8.433], [-2.23, 1.255, -8.422], [-10.865, 1.255, -5.757], [-4.346, -2.509, -5.757], [-8.692, -2.509, -5.757], [-6.519, 1.255, -5.757], [-4.346, 5.018, -5.757], [-2.173, 1.255, -5.757], [-8.692, 0.0, -4.877], [-6.519, 3.764, -4.877], [-6.519, -3.764, -4.877], [-4.346, 0.0, -4.877], [-10.865, -3.764, -4.877], [0.0, 0.0, -4.877], [-8.692, 0.0, -2.212], [-6.519, 3.764, -2.212], [-6.519, -3.764, -2.212], [-4.346, 0.0, -2.212], [-10.865, -3.764, -2.212], [0.0, 0.0, -2.212], [-10.865, 1.255, -1.332], [-4.346, -2.509, -1.332], [-8.692, -2.509, -1.332], [-6.519, 1.255, -1.332], [-4.346, 5.018, -1.332], [-2.173, 1.255, -1.332], [-10.865, 1.255, 1.332], [-4.346, -2.509, 1.332], [-8.692, -2.509, 1.332], [-6.519, 1.255, 1.332], [-4.346, 5.018, 1.332], [-2.173, 1.255, 1.332], [-8.692, 0.0, 2.212], [-6.519, 3.764, 2.212], [-6.519, -3.764, 2.212], [-4.346, 0.0, 2.212], [-10.865, -3.764, 2.212], [0.0, 0.0, 2.212], [-8.692, 0.0, 4.877], [-6.519, 3.764, 4.877], [-6.519, -3.764, 4.877], [-4.346, 0.0, 4.877], [-10.865, -3.764, 4.877], [0.0, 0.0, 4.877], [-10.865, 1.255, 5.757], [-4.346, -2.509, 5.757], [-8.692, -2.509, 5.757], [-6.519, 1.255, 5.757], [-4.346, 5.018, 5.757], [-2.173, 1.255, 5.757], [-10.856, 1.255, 8.406], [-4.354, -2.496, 8.402], [-8.702, -2.493, 8.394], [-6.532, 1.236, 8.394], [-4.339, 5.003, 8.393], [-2.174, 1.249, 8.398], [-0.001, -0.016, 9.272], [-6.537, -3.747, 9.282], [-6.521, 3.751, 9.264], [-4.353, 0.015, 9.311], [-10.858, -3.77, 9.307], [-8.69, -0.003, 9.343], [-4.319, 7.434, 11.896], [-6.51, 3.729, 11.882], [-6.548, -3.733, 11.91], [-4.322, -0.025, 11.941], [-10.831, -3.809, 11.93], [-8.702, 0.046, 11.986], [-10.908, 1.279, 12.747], [-4.321, -2.536, 12.762], [-2.131, 1.214, 12.851], [-4.345, 4.932, 12.862], [-6.508, 1.254, 12.971], [-8.749, -2.478, 13.004], [-9.042, -6.519, 14.841], [-3.443, 3.168, 14.832], [-6.549, 5.261, 14.836], [-8.415, 2.022, 14.872], [-7.16, -3.313, 14.879], [-5.314, -0.099, 14.878], [-10.258, -1.152, 14.882], [-5.933, 2.596, 15.008], [-9.645, -3.844, 15.016], [-2.836, 0.442, 15.025], [-4.073, 5.876, 15.04], [-4.687, -2.791, 15.061], [-10.908, 1.53, 15.067], [-7.782, -0.646, 15.058], [-3.748, -1.151, 16.682], [-1.898, 2.093, 16.677], [-5.006, 4.195, 16.676], [-5.616, -4.392, 16.697], [-4.37, 1.537, 16.682], [-1.279, -0.626, 16.684], [-11.839, -0.09, 16.692], [-11.211, -2.77, 16.69], [-7.477, 3.66, 16.695], [-8.103, -4.935, 16.706], [-6.864, 0.979, 16.713], [-9.352, 0.453, 16.721], [-6.22, -1.72, 16.72], [-8.723, -2.241, 16.723], [-3.448, 3.143, 18.473], [-4.071, 5.821, 18.475], [-9.041, -6.541, 18.472], [-9.657, -3.852, 18.485], [-10.28, -1.165, 18.483], [-10.899, 1.521, 18.489], [-5.302, -0.084, 18.475], [-5.928, 2.596, 18.482], [-6.548, 5.286, 18.466], [-2.823, 0.457, 18.472], [-7.169, -3.323, 18.486], [-7.79, -0.63, 18.492], [-8.411, 2.063, 18.488], [-4.681, -2.78, 18.484], [-4.999, 4.212, 20.263], [-11.21, -2.778, 20.266], [-1.896, 2.061, 20.263], [-8.106, -4.933, 20.266], [-11.833, -0.092, 20.263], [-9.345, 0.447, 20.267], [-6.858, 0.984, 20.266], [-4.376, 1.526, 20.263], [-3.752, -1.165, 20.259], [-1.275, -0.628, 20.259], [-8.724, -2.242, 20.267], [-6.237, -1.702, 20.264], [-5.618, -4.393, 20.268], [-7.479, 3.678, 20.264], [-3.445, 3.136, 22.049], [-4.068, 5.826, 22.047], [-9.033, -6.544, 22.05], [-9.653, -3.856, 22.046], [-10.276, -1.165, 22.049], [-10.896, 1.523, 22.048], [-5.305, -0.092, 22.047], [-5.929, 2.599, 22.046], [-6.549, 5.289, 22.051], [-2.824, 0.446, 22.044], [-7.168, -3.318, 22.049], [-7.79, -0.63, 22.046], [-8.412, 2.062, 22.05], [-4.686, -2.778, 22.047], [-5.0, 4.212, 23.832], [-11.206, -2.779, 23.828], [-1.891, 2.057, 23.831], [-8.1, -4.929, 23.838], [-11.829, -0.088, 23.835], [-9.344, 0.447, 23.83], [-6.86, 0.982, 23.83], [-4.376, 1.52, 23.829], [-3.756, -1.167, 23.836], [-1.275, -0.625, 23.838], [-8.72, -2.244, 23.83], [-6.237, -1.704, 23.835], [-5.619, -4.391, 23.838], [-7.484, 3.674, 23.836]]}, "structure_relaxed_in_r2scan": {"lattice_angstrom": [[-4.346, 7.528, 0.0], [-8.692, -7.528, 0.0], [-2.158, -2.836, 40.772]], "species": ["Cu", "Cu", "Cu", "Cu", "Cu", "Cu", "Cu", "Pd", "Pd", "Pd", "Pd", "Pd", "Pd", "Pd", "Cu", "Cu", "Cu", "Cu", "Cu", "Cu", "Cu", "Cu", "Cu", "Cu", "Cu", "Cu", "Cu", "Cu", "Se", "Se", "Se", "Se", "Se", "Se", "Se", "Cd", "Cd", "Cd", "Cd", "Cd", "Cd", "Se", "Se", "Se", "Se", "Se", "Se", "Cd", "Cd", "Cd", "Cd", "Cd", "Cd", "Se", "Se", "Se", "Se", "Se", "Se", "Cd", "Cd", "Cd", "Cd", "Cd", "Cd", "Se", "Se", "Se", "Se", "Se", "Se", "Cd", "Cd", "Cd", "Cd", "Cd", "Cd", "Se", "Se", "Se", "Se", "Se", "Se", "Cd", "Cd", "Cd", "Cd", "Cd", "Cd", "Se", "Se", "Se", "Se", "Se", "Se", "Cd", "Cd", "Cd", "Cd", "Cd", "Cd", "Se", "Se", "Se", "Se", "Se", "Se", "Cd", "Cd", "Cd", "Cd", "Cd", "Cd", "Se", "Se", "Se", "Se", "Se", "Se", "Pd", "Pd", "Pd", "Pd", "Pd", "Pd", "Pd", "Cu", "Cu", "Cu", "Cu", "Cu", "Cu", "Cu", "Cu", "Cu", "Cu", "Cu", "Cu", "Cu", "Cu", "Cu", "Cu", "Cu", "Cu", "Cu", "Cu", "Cu", "Pd", "Cu", "Pd", "Cu", "Pd", "Cu", "Pd", "Cu", "Pd", "Cu", "Pd", "Cu", "Pd", "Cu", "Cu", "Cu", "Cu", "Cu", "Cu", "Cu", "Cu", "Cu", "Cu", "Cu", "Cu", "Cu", "Cu", "Cu", "Pd", "Cu", "Pd", "Cu", "Pd", "Cu", "Pd", "Cu", "Pd", "Cu", "Pd", "Cu", "Pd", "Cu", "Cu", "Cu", "Cu", "Cu", "Cu", "Cu", "Cu", "Cu", "Cu", "Cu", "Cu", "Cu", "Cu", "Cu"], "cartesian_positions_angstrom": [[-10.602, 1.13, -15.176], [-3.77, 5.43, -15.175], [-5.628, 2.207, -15.169], [-7.491, -1.016, -15.164], [-4.392, -3.172, -15.164], [-9.355, -4.243, -15.156], [-2.528, 0.053, -15.154], [-9.976, -1.559, -15.141], [-8.112, 1.668, -15.144], [-6.252, 4.893, -15.142], [-3.148, 2.746, -15.136], [-8.74, -6.936, -15.135], [-5.012, -0.479, -15.133], [-6.878, -3.705, -15.131], [-9.05, 0.058, -13.356], [-10.91, -3.155, -13.345], [-7.18, 3.266, -13.349], [-5.315, 6.478, -13.338], [-9.663, 2.715, -13.331], [-11.519, -0.497, -13.328], [-5.939, -2.088, -13.333], [-7.801, -5.335, -13.336], [-4.076, 1.146, -13.336], [-4.694, 3.827, -13.316], [-3.46, -1.572, -13.321], [-1.604, 1.69, -13.314], [-6.57, 0.618, -13.309], [-8.44, -2.593, -13.305], [-6.868, -3.709, -11.862], [-8.753, -6.968, -11.852], [-4.985, -0.45, -11.834], [-6.282, 4.844, -11.812], [-3.123, 2.792, -11.793], [-8.143, 1.648, -11.786], [-9.986, -1.528, -11.77], [-8.743, 0.006, -9.546], [-2.176, 3.798, -9.402], [-6.523, 3.751, -9.313], [-4.385, 0.005, -9.228], [-4.377, 7.537, -9.21], [-6.562, -3.77, -9.188], [-10.852, 1.234, -8.421], [-4.358, -2.53, -8.41], [-8.734, -2.466, -8.424], [-6.58, 1.256, -8.425], [-4.338, 5.023, -8.419], [-2.215, 1.276, -8.409], [-10.865, 1.255, -5.757], [-4.346, -2.509, -5.757], [-8.692, -2.509, -5.757], [-6.519, 1.255, -5.757], [-4.346, 5.018, -5.757], [-2.173, 1.255, -5.757], [-8.692, 0.0, -4.877], [-6.519, 3.764, -4.877], [-6.519, -3.764, -4.877], [-4.346, 0.0, -4.877], [-10.865, -3.764, -4.877], [0.0, 0.0, -4.877], [-8.692, 0.0, -2.212], [-6.519, 3.764, -2.212], [-6.519, -3.764, -2.212], [-4.346, 0.0, -2.212], [-10.865, -3.764, -2.212], [0.0, 0.0, -2.212], [-10.865, 1.255, -1.332], [-4.346, -2.509, -1.332], [-8.692, -2.509, -1.332], [-6.519, 1.255, -1.332], [-4.346, 5.018, -1.332], [-2.173, 1.255, -1.332], [-10.865, 1.255, 1.332], [-4.346, -2.509, 1.332], [-8.692, -2.509, 1.332], [-6.519, 1.255, 1.332], [-4.346, 5.018, 1.332], [-2.173, 1.255, 1.332], [-8.692, 0.0, 2.212], [-6.519, 3.764, 2.212], [-6.519, -3.764, 2.212], [-4.346, 0.0, 2.212], [-10.865, -3.764, 2.212], [0.0, 0.0, 2.212], [-8.692, 0.0, 4.877], [-6.519, 3.764, 4.877], [-6.519, -3.764, 4.877], [-4.346, 0.0, 4.877], [-10.865, -3.764, 4.877], [0.0, 0.0, 4.877], [-10.865, 1.255, 5.757], [-4.346, -2.509, 5.757], [-8.692, -2.509, 5.757], [-6.519, 1.255, 5.757], [-4.346, 5.018, 5.757], [-2.173, 1.255, 5.757], [-10.858, 1.27, 8.423], [-4.37, -2.486, 8.42], [-8.701, -2.499, 8.41], [-6.528, 1.232, 8.407], [-4.333, 5.012, 8.406], [-2.184, 1.249, 8.414], [-0.002, -0.006, 9.256], [-6.538, -3.745, 9.303], [-6.525, 3.758, 9.222], [-4.359, 0.015, 9.325], [-10.864, -3.771, 9.302], [-8.695, -0.003, 9.32], [-4.34, 7.454, 11.908], [-6.504, 3.742, 11.853], [-6.564, -3.722, 11.973], [-4.365, -0.018, 11.997], [-10.868, -3.812, 11.954], [-8.705, 0.033, 11.989], [-10.908, 1.271, 12.743], [-4.308, -2.545, 12.759], [-2.151, 1.209, 12.836], [-4.366, 4.966, 12.85], [-6.548, 1.3, 12.951], [-8.786, -2.479, 12.979], [-9.042, -6.508, 14.828], [-3.441, 3.168, 14.827], [-6.543, 5.252, 14.829], [-8.394, 1.986, 14.85], [-7.167, -3.291, 14.852], [-5.326, -0.084, 14.852], [-10.242, -1.17, 14.859], [-5.923, 2.586, 15.042], [-9.642, -3.838, 15.043], [-2.83, 0.462, 15.038], [-4.066, 5.852, 15.06], [-4.682, -2.785, 15.068], [-10.9, 1.527, 15.07], [-7.782, -0.648, 15.105], [-3.746, -1.15, 16.671], [-1.892, 2.093, 16.679], [-4.999, 4.196, 16.681], [-5.611, -4.398, 16.681], [-4.36, 1.533, 16.685], [-1.275, -0.627, 16.675], [-11.828, -0.091, 16.682], [-11.205, -2.772, 16.692], [-7.477, 3.655, 16.688], [-8.095, -4.935, 16.698], [-6.857, 0.981, 16.718], [-9.354, 0.451, 16.719], [-6.211, -1.721, 16.716], [-8.719, -2.248, 16.726], [-3.444, 3.142, 18.468], [-4.07, 5.823, 18.473], [-9.036, -6.545, 18.463], [-9.65, -3.854, 18.49], [-10.279, -1.166, 18.478], [-10.898, 1.522, 18.488], [-5.297, -0.088, 18.469], [-5.926, 2.593, 18.485], [-6.548, 5.287, 18.456], [-2.818, 0.455, 18.472], [-7.162, -3.329, 18.479], [-7.787, -0.634, 18.492], [-8.412, 2.066, 18.48], [-4.678, -2.782, 18.481], [-4.995, 4.214, 20.262], [-11.209, -2.778, 20.269], [-1.891, 2.057, 20.262], [-8.101, -4.936, 20.268], [-11.829, -0.092, 20.265], [-9.345, 0.448, 20.269], [-6.854, 0.982, 20.263], [-4.371, 1.523, 20.266], [-3.748, -1.168, 20.26], [-1.272, -0.63, 20.258], [-8.719, -2.244, 20.264], [-6.231, -1.706, 20.265], [-5.614, -4.394, 20.272], [-7.477, 3.679, 20.266], [-3.443, 3.134, 22.057], [-4.066, 5.824, 22.055], [-9.032, -6.547, 22.06], [-9.65, -3.855, 22.048], [-10.273, -1.169, 22.057], [-10.895, 1.522, 22.057], [-5.302, -0.093, 22.056], [-5.927, 2.596, 22.05], [-6.547, 5.286, 22.06], [-2.82, 0.446, 22.05], [-7.166, -3.317, 22.058], [-7.788, -0.632, 22.047], [-8.408, 2.057, 22.058], [-4.684, -2.778, 22.055], [-4.998, 4.206, 23.843], [-11.203, -2.783, 23.843], [-1.888, 2.06, 23.845], [-8.1, -4.929, 23.849], [-11.827, -0.09, 23.846], [-9.342, 0.443, 23.842], [-6.856, 0.978, 23.842], [-4.37, 1.52, 23.844], [-3.752, -1.165, 23.848], [-1.274, -0.628, 23.852], [-8.717, -2.244, 23.843], [-6.233, -1.703, 23.848], [-5.617, -4.392, 23.846], [-7.482, 3.671, 23.846]]}}, {"contact_face": "(110)", "contact_strains_percent": [4.6, 2.5], "area_angstrom2": 81.8, "formula": "Cd35Cu59Pd23Se38", "electron_barrier_eV": 0.05, "hole_barrier_eV": 1.37, "interface_energy_J_per_m2": 0.77, "rough_electron_barrier_at_the_opposite_face_eV": 0.0, "depth_of_the_deepest_atom_whose_bonding_differs_from_the_bulks_angstrom": 3.5, "k_mesh": [4, 4, 1], "largest_force_eV_per_angstrom": 0.047, "relaxation_settled": true, "thickest_mixed_layer_angstrom": 0.2, "contact_atoms": 82, "contact_atoms_over_3.6_angstrom_from_the_semiconductors": 48, "structure_from_the_learned_potential": {"lattice_angstrom": [[6.519, 3.764, 0.0], [-8.692, 7.528, 0.0], [1.312, 1.221, 38.245]], "species": ["Cu", "Cu", "Cu", "Cu", "Cu", "Cu", "Cu", "Cu", "Pd", "Pd", "Pd", "Cu", "Cu", "Cu", "Pd", "Cu", "Cu", "Cu", "Cu", "Cu", "Cu", "Cu", "Cu", "Cu", "Se", "Se", "Se", "Se", "Se", "Pd", "Pd", "Cd", "Cd", "Cd", "Cd", "Cd", "Se", "Se", "Se", "Se", "Se", "Cd", "Cd", "Cd", "Cd", "Cd", "Se", "Se", "Se", "Se", "Se", "Cd", "Cd", "Cd", "Cd", "Cd", "Se", "Se", "Se", "Se", "Se", "Cd", "Cd", "Cd", "Cd", "Cd", "Se", "Se", "Se", "Se", "Se", "Cd", "Cd", "Cd", "Cd", "Cd", "Se", "Se", "Se", "Se", "Se", "Cd", "Cd", "Cd", "Cd", "Cd", "Se", "Se", "Se", "Se", "Se", "Cd", "Cd", "Cd", "Cd", "Cd", "Se", "Se", "Se", "Pd", "Pd", "Pd", "Cu", "Cu", "Pd", "Pd", "Cu", "Cu", "Cu", "Cu", "Cu", "Cu", "Cu", "Cu", "Cu", "Cu", "Pd", "Cu", "Pd", "Pd", "Cu", "Cu", "Pd", "Cu", "Cu", "Cu", "Cu", "Cu", "Cu", "Cu", "Cu", "Cu", "Cu", "Cu", "Cu", "Pd", "Pd", "Pd", "Pd", "Cu", "Cu", "Cu", "Cu", "Cu", "Cu", "Cu", "Cu", "Cu", "Cu", "Cu", "Cu", "Pd", "Pd", "Pd", "Pd"], "cartesian_positions_angstrom": [[3.981, 4.944, -15.727], [0.726, 3.064, -15.726], [-5.254, 5.878, -15.65], [-3.354, 10.117, -15.674], [-6.606, 8.243, -15.672], [-1.992, 7.766, -15.65], [2.633, 7.31, -15.693], [-0.654, 5.409, -15.691], [-0.238, 0.968, -14.486], [3.047, 2.818, -14.424], [0.323, 7.508, -14.418], [1.679, 5.165, -14.441], [-1.591, 3.308, -14.425], [-1.053, 9.918, -14.346], [-2.944, 5.65, -14.369], [-4.306, 8.003, -14.311], [0.718, 3.094, -13.192], [3.964, 4.974, -13.187], [-5.312, 5.767, -13.098], [-1.877, 7.776, -13.095], [-0.621, 5.332, -13.12], [-6.609, 8.292, -13.098], [2.683, 7.233, -13.138], [-3.361, 10.136, -13.111], [-3.896, 7.277, -11.987], [-1.636, 3.367, -11.919], [-1.284, 10.35, -11.87], [0.459, 7.248, -11.834], [2.974, 2.986, -11.863], [1.714, 5.106, -11.832], [-0.361, 1.184, -11.774], [-4.348, 7.587, -9.347], [0.017, 0.035, -9.269], [2.125, 3.789, -9.312], [-2.199, 3.74, -9.214], [-0.002, 7.567, -9.154], [2.194, 1.281, -8.437], [-4.328, 5.072, -8.446], [-2.185, 8.813, -8.428], [4.326, 4.999, -8.435], [-0.027, 5.027, -8.432], [2.173, 1.255, -5.757], [-4.346, 5.018, -5.757], [-2.173, 8.782, -5.757], [4.346, 5.018, -5.757], [0.0, 5.018, -5.757], [-4.346, 7.528, -4.877], [-2.173, 3.764, -4.877], [0.0, 7.528, -4.877], [0.0, 0.0, -4.877], [2.173, 3.764, -4.877], [-4.346, 7.528, -2.212], [-2.173, 3.764, -2.212], [0.0, 7.528, -2.212], [0.0, 0.0, -2.212], [2.173, 3.764, -2.212], [2.173, 1.255, -1.332], [-4.346, 5.018, -1.332], [-2.173, 8.782, -1.332], [4.346, 5.018, -1.332], [0.0, 5.018, -1.332], [2.173, 1.255, 1.332], [-4.346, 5.018, 1.332], [-2.173, 8.782, 1.332], [4.346, 5.018, 1.332], [0.0, 5.018, 1.332], [-4.346, 7.528, 2.212], [-2.173, 3.764, 2.212], [0.0, 7.528, 2.212], [0.0, 0.0, 2.212], [2.173, 3.764, 2.212], [-4.346, 7.528, 4.877], [-2.173, 3.764, 4.877], [0.0, 7.528, 4.877], [0.0, 0.0, 4.877], [2.173, 3.764, 4.877], [2.173, 1.255, 5.757], [-4.346, 5.018, 5.757], [-2.173, 8.782, 5.757], [4.346, 5.018, 5.757], [0.0, 5.018, 5.757], [2.194, 1.268, 8.43], [-4.377, 4.996, 8.375], [-2.124, 8.72, 8.427], [4.319, 5.073, 8.429], [-0.023, 5.009, 8.376], [-0.008, -0.011, 9.237], [-4.325, 7.495, 9.296], [2.154, 3.793, 9.311], [0.048, 7.454, 9.352], [-2.209, 3.837, 9.332], [0.018, 0.053, 11.843], [-2.562, 4.644, 11.885], [-3.885, 7.112, 11.88], [0.597, 6.733, 11.916], [1.997, 4.296, 11.916], [-5.3, 9.436, 12.495], [-0.6, 9.191, 12.513], [-1.173, 2.402, 12.518], [-2.953, 9.217, 13.506], [-4.765, 5.026, 13.553], [-1.683, 6.714, 13.563], [2.828, 6.366, 13.583], [-0.181, 4.573, 13.59], [4.266, 4.108, 13.596], [1.098, 2.142, 13.603], [-6.206, 7.37, 13.674], [0.664, 6.638, 14.884], [-2.589, 4.735, 14.915], [-0.663, 8.943, 14.967], [-3.91, 7.089, 14.986], [2.011, 4.283, 14.952], [0.109, 0.055, 14.991], [3.394, 1.951, 14.994], [-1.212, 2.38, 14.967], [-4.891, 4.981, 16.17], [2.979, 6.402, 16.16], [-1.628, 6.862, 16.181], [-0.285, 4.526, 16.171], [-6.247, 7.336, 16.236], [4.334, 4.044, 16.206], [1.086, 2.16, 16.201], [-2.985, 9.219, 16.27], [0.67, 6.646, 17.444], [-8.555, 7.574, 17.498], [-2.588, 4.748, 17.458], [-5.302, 9.458, 17.495], [2.031, 4.285, 17.461], [-0.671, 8.972, 17.479], [-1.231, 2.404, 17.455], [-3.945, 7.104, 17.499], [2.977, 6.399, 18.721], [-6.254, 7.336, 18.791], [-0.277, 4.521, 18.728], [-2.99, 9.22, 18.805], [-4.893, 4.99, 18.748], [1.08, 2.168, 18.742], [-1.635, 6.868, 18.754], [4.346, 4.046, 18.753], [-0.689, 8.988, 20.038], [-1.235, 2.411, 19.99], [-3.939, 7.111, 20.043], [2.031, 4.294, 19.992], [0.673, 6.634, 20.0], [-8.554, 7.569, 20.033], [-2.582, 4.754, 20.004], [-5.297, 9.449, 20.032], [-4.896, 4.988, 21.301], [1.085, 2.16, 21.261], [-1.634, 6.871, 21.32], [4.341, 4.05, 21.293], [-6.244, 7.333, 21.352], [-0.273, 4.518, 21.281], [-2.992, 9.226, 21.366], [2.978, 6.412, 21.278]]}, "structure_relaxed_in_r2scan": {"lattice_angstrom": [[6.519, 3.764, 0.0], [-8.692, 7.528, 0.0], [1.31, 1.201, 38.207]], "species": ["Cu", "Cu", "Cu", "Cu", "Cu", "Cu", "Cu", "Cu", "Pd", "Pd", "Pd", "Cu", "Cu", "Cu", "Pd", "Cu", "Cu", "Cu", "Cu", "Cu", "Cu", "Cu", "Cu", "Cu", "Se", "Se", "Se", "Se", "Se", "Pd", "Pd", "Cd", "Cd", "Cd", "Cd", "Cd", "Se", "Se", "Se", "Se", "Se", "Cd", "Cd", "Cd", "Cd", "Cd", "Se", "Se", "Se", "Se", "Se", "Cd", "Cd", "Cd", "Cd", "Cd", "Se", "Se", "Se", "Se", "Se", "Cd", "Cd", "Cd", "Cd", "Cd", "Se", "Se", "Se", "Se", "Se", "Cd", "Cd", "Cd", "Cd", "Cd", "Se", "Se", "Se", "Se", "Se", "Cd", "Cd", "Cd", "Cd", "Cd", "Se", "Se", "Se", "Se", "Se", "Cd", "Cd", "Cd", "Cd", "Cd", "Se", "Se", "Se", "Pd", "Pd", "Pd", "Cu", "Cu", "Pd", "Pd", "Cu", "Cu", "Cu", "Cu", "Cu", "Cu", "Cu", "Cu", "Cu", "Cu", "Pd", "Cu", "Pd", "Pd", "Cu", "Cu", "Pd", "Cu", "Cu", "Cu", "Cu", "Cu", "Cu", "Cu", "Cu", "Cu", "Cu", "Cu", "Cu", "Pd", "Pd", "Pd", "Pd", "Cu", "Cu", "Cu", "Cu", "Cu", "Cu", "Cu", "Cu", "Cu", "Cu", "Cu", "Cu", "Pd", "Pd", "Pd", "Pd"], "cartesian_positions_angstrom": [[3.984, 4.956, -15.729], [0.726, 3.077, -15.731], [-5.25, 5.882, -15.653], [-3.359, 10.119, -15.663], [-6.594, 8.253, -15.666], [-1.984, 7.778, -15.643], [2.637, 7.325, -15.686], [-0.653, 5.416, -15.686], [-0.231, 0.97, -14.494], [3.031, 2.858, -14.429], [0.333, 7.506, -14.402], [1.68, 5.176, -14.446], [-1.591, 3.324, -14.438], [-1.052, 9.93, -14.364], [-2.946, 5.673, -14.346], [-4.304, 8.017, -14.317], [0.689, 3.102, -13.222], [3.984, 5.012, -13.213], [-5.349, 5.832, -13.139], [-1.883, 7.843, -13.11], [-0.619, 5.328, -13.136], [-6.604, 8.289, -13.105], [2.689, 7.247, -13.143], [-3.353, 10.135, -13.113], [-3.842, 7.203, -11.981], [-1.625, 3.334, -11.918], [-1.259, 10.312, -11.865], [0.492, 7.19, -11.844], [3.022, 2.92, -11.893], [1.751, 5.046, -11.842], [-0.332, 1.157, -11.792], [-4.352, 7.579, -9.361], [0.006, 0.034, -9.303], [2.115, 3.786, -9.35], [-2.204, 3.731, -9.244], [-0.014, 7.563, -9.189], [2.194, 1.279, -8.42], [-4.333, 5.062, -8.434], [-2.189, 8.812, -8.411], [4.318, 4.99, -8.405], [-0.038, 5.023, -8.41], [2.173, 1.255, -5.757], [-4.346, 5.018, -5.757], [-2.173, 8.782, -5.757], [4.346, 5.018, -5.757], [0.0, 5.018, -5.757], [-4.346, 7.528, -4.877], [-2.173, 3.764, -4.877], [0.0, 7.528, -4.877], [0.0, 0.0, -4.877], [2.173, 3.764, -4.877], [-4.346, 7.528, -2.212], [-2.173, 3.764, -2.212], [0.0, 7.528, -2.212], [0.0, 0.0, -2.212], [2.173, 3.764, -2.212], [2.173, 1.255, -1.332], [-4.346, 5.018, -1.332], [-2.173, 8.782, -1.332], [4.346, 5.018, -1.332], [0.0, 5.018, -1.332], [2.173, 1.255, 1.332], [-4.346, 5.018, 1.332], [-2.173, 8.782, 1.332], [4.346, 5.018, 1.332], [0.0, 5.018, 1.332], [-4.346, 7.528, 2.212], [-2.173, 3.764, 2.212], [0.0, 7.528, 2.212], [0.0, 0.0, 2.212], [2.173, 3.764, 2.212], [-4.346, 7.528, 4.877], [-2.173, 3.764, 4.877], [0.0, 7.528, 4.877], [0.0, 0.0, 4.877], [2.173, 3.764, 4.877], [2.173, 1.255, 5.757], [-4.346, 5.018, 5.757], [-2.173, 8.782, 5.757], [4.346, 5.018, 5.757], [0.0, 5.018, 5.757], [2.198, 1.273, 8.438], [-4.363, 5.001, 8.392], [-2.128, 8.724, 8.44], [4.322, 5.082, 8.44], [-0.015, 5.024, 8.391], [-0.004, -0.003, 9.25], [-4.335, 7.506, 9.303], [2.162, 3.788, 9.303], [0.046, 7.482, 9.349], [-2.188, 3.83, 9.333], [0.05, 0.063, 11.871], [-2.555, 4.666, 11.923], [-3.889, 7.112, 11.92], [0.621, 6.731, 11.943], [1.976, 4.296, 11.935], [-5.308, 9.435, 12.549], [-0.617, 9.157, 12.553], [-1.208, 2.404, 12.551], [-2.95, 9.244, 13.511], [-4.775, 5.029, 13.581], [-1.673, 6.74, 13.582], [2.816, 6.376, 13.598], [-0.177, 4.603, 13.615], [4.261, 4.116, 13.594], [1.069, 2.133, 13.591], [-6.226, 7.358, 13.692], [0.665, 6.654, 14.905], [-2.594, 4.752, 14.911], [-0.66, 8.925, 15.003], [-3.912, 7.085, 14.986], [2.001, 4.288, 14.954], [0.104, 0.057, 15.001], [3.384, 1.962, 15.012], [-1.22, 2.38, 14.997], [-4.882, 4.976, 16.188], [2.972, 6.412, 16.167], [-1.627, 6.86, 16.195], [-0.295, 4.537, 16.179], [-6.247, 7.335, 16.238], [4.326, 4.049, 16.2], [1.085, 2.166, 16.191], [-2.994, 9.212, 16.262], [0.666, 6.644, 17.454], [-8.562, 7.571, 17.494], [-2.588, 4.744, 17.46], [-5.303, 9.461, 17.494], [2.025, 4.292, 17.458], [-0.678, 8.975, 17.494], [-1.234, 2.401, 17.464], [-3.938, 7.083, 17.497], [2.974, 6.401, 18.713], [-6.255, 7.331, 18.777], [-0.28, 4.519, 18.719], [-2.987, 9.215, 18.785], [-4.896, 4.987, 18.756], [1.081, 2.161, 18.725], [-1.637, 6.86, 18.759], [4.346, 4.038, 18.743], [-0.685, 8.975, 20.034], [-1.236, 2.406, 19.973], [-3.939, 7.103, 20.027], [2.032, 4.291, 19.969], [0.677, 6.625, 19.989], [-8.553, 7.565, 20.019], [-2.586, 4.75, 19.991], [-5.299, 9.444, 20.015], [-4.899, 4.983, 21.297], [1.085, 2.162, 21.232], [-1.63, 6.861, 21.317], [4.342, 4.04, 21.267], [-6.249, 7.33, 21.314], [-0.273, 4.506, 21.246], [-2.989, 9.214, 21.323], [2.98, 6.406, 21.247]]}}], "notes_on_the_results": {"notes": ["in cells 1 and 2 the two interfaces together are rich in the semiconductor's anions, as the search could choose among a face's endings and add atoms; a real contact with fewer to draw on could have another barrier", "at electron barriers under 0.16 eV the Fermi level is inside r²SCAN's own conduction band, whose electrons may hold the barrier up", "the search could add or remove atoms at the chemical potentials given, as if from a reservoir, and the interface energy includes what that gained; had the two crystals been their only source, with pure elements left over, the same cells would give 1.15 J/m², or less if those elements reacted in turn", "the calculated gap is 0.2 to 0.4 eV narrower than the measured one"]}, "run_times": ["structure search with the learned potential PET-MAD, 5 runs (120 to 203 atoms): 724 to 1,185 s each on 16 vCPUs (AMD EPYC, Intel Xeon).", "r²SCAN relaxation in our DFT code, 2 runs (155 to 172 atoms): 392 to 477 s each on 16 vCPUs (AMD EPYC, Intel Xeon).", "r²SCAN single point in our DFT code (172 atoms): 974 s on 60 vCPUs (AMD EPYC).", "r²SCAN relaxation in our DFT code (203 atoms): 248 s on 60 vCPUs (AMD EPYC).", "r²SCAN single point in our DFT code, 2 runs (155 to 203 atoms): 182 to 239 s each on 60 vCPUs (AMD EPYC)."]}